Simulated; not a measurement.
{"formula": "ScAg2Zn9", "space_group": "R-3m", "property": "relaxed structure and formation energy", "method": {"name": "r²SCAN", "program": "dft", "known_error": "On alloys and other crystals with few anions or none in our tests, it missed measured formation enthalpies by 0.05 eV per atom and volumes by 1.5% on average. Its competing phases and elements may have used any of our builds. Put on one zero, their energies agreed within 0.13 meV per atom in nine of ten, but about one magnetic run in fifty ended in another state."}, "notes": ["A learned potential took the relaxation's first steps, and DFT finished it. No distortion of lower symmetry was looked for, except any that an order of spins or orbitals brings, so the crystal may be unstable against one.", "The hull is built from a list of measured and predicted phases of these elements, in the same method. Most of those were relaxed by a learned potential and then loosely by DFT, which in a few left the potential's cell as it was.", "In our tests the cohesive energies of 22 transition metals missed by 0.4 eV per atom on average, and a compound carries its elements' errors in proportion.", "The states at the Fermi level are averaged over about 0.1 eV.", "A label such as Zn1 counts that element's sites, in the structure's order.", "The formation energy is relative to hcp Sc (ferromagnetic in r²SCAN, unlike the real metal; the moments lower that metal by about 40 meV per Sc atom), fcc Ag and hcp Zn.", "Our list of phases has no other structure of this formula, so none was compared."], "structure": {"cell": {"a": 5.08, "c": 24.614}, "sites": [["Sc", "3a", 0, 0, 0], ["Ag", "6c", 0, 0, 0.138], ["Zn", "3b", 0, 0, 0.5], ["Zn", "6c", 0, 0, 0.3333], ["Zn", "18h", 0.1645, 0.8355, 0.2481]], "relaxed_in": "r²SCAN", "before_relaxation": {"source": "a calculated one from the Alexandria database", "space_group": "R-3m", "cell": {"a": 5.145, "c": 24.978}, "sites": [["Sc", "3a", 0, 0, 0], ["Ag", "6c", 0, 0, 0.1385], ["Zn", "3b", 0, 0, 0.5], ["Zn", "6c", 0, 0, 0.3334], ["Zn", "18h", 0.1645, 0.8355, 0.2483]]}}, "values": {"formation_energy_eV_per_atom": -0.149, "energy_above_hull_meV_per_atom": 25, "cohesive_energy_eV_per_atom": 2.07, "band_gap_eV": 0.0, "states_at_fermi_level_per_eV_per_atom": 0.22, "unenhanced_sommerfeld_coefficient_mJ_per_K2_per_mol_of_atoms": 0.51, "density_g_per_cm3": 7.69, "volume_Å3_per_atom": 15.28, "magnetic_order": "none", "dimensions_of_bonding": 3, "is_polar": false, "nearest_neighbours_Å": {"Zn–Zn": 2.5, "Ag–Zn": 2.85, "Sc–Zn": 2.93}, "neighbours": {"Sc": "18 Zn (6 at 2.93 and 12 at 3.29 Å) and 2 Ag at 3.40 Å", "Ag": "12 Zn (6 at 2.85, 3 at 3.02 and 3 at 3.07 Å), 3 Ag at 3.25 Å and 1 Sc at 3.40 Å", "Zn1": "6 Zn at 2.50 Å and 6 Ag at 3.02 Å [icosahedron]", "Zn2": "9 Zn (3 at 2.55, 3 at 2.57 and 3 at 2.93 Å) and 3 Sc at 2.93 Å", "Zn3": "7 Zn at 2.50 to 2.57 Å, 3 Ag (2 at 2.85 and 1 at 3.07 Å) and 2 Sc at 3.29 Å [icosahedron]"}, "lowest_mixture_of_other_formulas": [{"formula": "Sc2Zn17", "space_group": "R-3m", "share_of_atoms": 0.652, "formation_energy_eV_per_atom": -0.212, "structure_is_by_analogy": true}, {"formula": "Ag2Zn", "space_group": "P-62m", "share_of_atoms": 0.25, "formation_energy_eV_per_atom": -0.038, "structure_is_from": "Alexandria"}, {"formula": "Sc3Zn17", "space_group": "Im-3", "share_of_atoms": 0.098, "formation_energy_eV_per_atom": -0.263, "structure_is_from": "the Materials Project"}], "energy_above_that_mixture_meV_per_atom": 25}, "notes_on_the_results": {"notes": ["No lower state came from starting with parallel or opposed spins."]}, "run_times": {"relaxation_and_ground_state": ["The learned potential PET-MAD, first guess at the structure, which DFT may not use (12 atoms): 13 s on 4 vCPUs (AMD EPYC).", "r²SCAN single point, 7 runs (12 atoms): from 9 s (196 k-points, light settings) to 19 s (500 k-points) on 4 vCPUs (AMD EPYC), summing to 97 s.", "r²SCAN single point, 3 runs (24 atoms, spin-polarised, light settings): from 12 s (98 k-points) to 30 s (128 k-points) on 16 vCPUs (AMD EPYC), summing to 64 s.", "r²SCAN relaxation (12 atoms, 242 k-points, 5 steps): 13 s on 16 vCPUs (AMD EPYC).", "r²SCAN single point with band energies (12 atoms, 256 k-points, bands at 150 k-points): 11 s on 16 vCPUs (AMD EPYC).", "Together these used 31 vCPU-minutes."]}}